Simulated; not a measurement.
{"formula": "Ca3Hg2In", "space_group": "P4/mmm", "property": "optical response and colour of a metal", "method": {"name": "r²SCAN", "program": "dft", "known_error": "In our tests on 21 metals, its reflectance near 633 nm missed the measured one by 4 percentage points in the median, but by 19 to 28 in copper, TiN and AuAl₂, and in an earlier test by 38 in VN."}, "notes": ["The spectrum is that of independent particles, without local fields or spin–orbit coupling. The free electrons' damping isn't calculated, but taken as 0.1 eV. The transitions between bands are smeared by 0.1 eV, and their lifetimes, which would smooth peaks and dips, are left out.", "A reflectance is a flat surface's at normal incidence, and the colour is that of its mirror reflection in daylight. They and ε are means over polarisations. The film is free-standing and has that mean ε, and the sunlight is AM1.5G. The sphere is far smaller than the wavelength, and a value for a range is a mean over photon energy. The dip is the lowest clear local minimum from 390 to 750 nm, and its place is only rough.", "The lowest plasmon is taken as the first energy at which ε₁ rises through zero with an ε₂ under 2, or under 5 if that zero is sharp. The strongest peak of energy loss can lie far higher."], "structure": {"cell": {"a": 3.773, "c": 11.429}, "sites": [["Ca", "1a", 0, 0, 0], ["Ca", "2g", 0, 0, 0.3242], ["Hg", "2h", 0.5, 0.5, 0.1661], ["In", "1d", 0.5, 0.5, 0.5]], "relaxed_in": "r²SCAN", "starting_structure": "a calculated one from the Open Quantum Materials Database"}, "values": {"unscreened_plasma_energy_of_free_electrons_eV": 5.88, "least_unscreened_plasma_energy_over_polarisations_eV": 5.21, "polarisation_of_plasmon_and_onset": "across c", "lowest_plasmon_eV": 6.91, "interband_onset_eV": null, "reflectance_percent": {"450 nm": 56, "550 nm": 61, "633 nm": 69, "650 nm": 69}, "permittivity_at_633_nm": {"ε1": -9.5, "ε2": 8.7}, "dip_in_reflectance": {"wavelength_nm": 490, "reflectance_percent": 51}, "interband_ε2": {"0.5 eV": 62, "0.75 eV": 25, "1 eV": 12, "1.25 eV": 10, "1.5 eV": 10, "2 eV": 7.9, "3 eV": 6.4, "5 eV": 5.2}, "plasmonic_quality_−ε1/ε2_at_633_nm": 1.1, "colour_CIELAB": {"L*": 82, "a*": 6, "b*": 7, "C*": 9}, "sunlight_absorbed_by_an_opaque_piece_percent": 28, "daylight_through_a_10_nm_film_percent": 45, "width_of_hyperbolic_range_eV": 0.0, "absorption_of_a_small_sphere_in_water_um2_per_um3": {"400 to 700 nm": 33, "700 to 1350 nm": 5.0}, "mean_interband_ε2_from_800_to_2500_nm": 20}, "ground_state": {"method": "r²SCAN", "program": "dft", "energy_above_hull_meV_per_atom": 0, "magnetic_order": "none"}, "notes_on_the_results": {"notes": ["The free electrons' plasma energy is 5.88 eV (6.2 across c and 5.2 along c). The plasmon is given for light polarised across c, where the crystal conducts best. That polarisation's ε₁ first rises through zero at 4.60 eV, but with an ε₂ of 4.0 that is too damped to count as a plasmon. With such a loss a zero counts only if its width is under a fifth of its energy, and this one's width is 4.31 eV. The lowest zero that is sharp, or has little loss, is the plasmon at 6.91 eV. By axis, the lowest plasmons are: 6.91 eV (a zero at 4.60 eV is too damped) across c and none under 8 eV (a zero at 4.36 eV is too damped) along c.", "Up to 8 eV, the mean ε₂ of the transitions between bands has local peaks of 5.1 at 4.9 eV and 2.9 at 7.2 eV. For light polarised across c, the ε₂ of the transitions between bands is already over 1 at 0.3 eV, the lowest energy that is looked at, so no onset is given. A clear window, in which it stays under 1 just above the plasmon, is looked for only where the plasmon lies under 5 eV.", "Between 0.5 and 5 eV, a small sphere of it in water absorbs with its most prominent peak at 3.85 eV, where its cross-section for each volume is 100 μm² per μm³ and ε is −2.3 + 3.6i for the polarisation that absorbs most. The sphere's plasmon needs ε₁ near −3.5 and a small ε₂.", "From 4.36 eV to 4.60 eV, ε₁ is negative for one polarisation and positive for another, and that is the widest of several such stretches. But to count as hyperbolic it has to be larger in size than ε₂ in both, and no such range is 0.05 eV wide. Within that stretch it comes nearest at 4.48 eV, where ε is −0.35 + 3.6i across c and 0.40 + 4.1i along c."]}, "run_times": {"this_property": ["r²SCAN single point with independent-particle optics (6 atoms, 384 k-points, 192-point k-mesh for the optics, 105 bands, k·p interpolation between the k-points): 58 s on 4 vCPUs (Intel Xeon)."]}}